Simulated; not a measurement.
{"formula": "Cs3(B12H12)Cl", "space_group": "R-3m", "property": "relaxed structure and formation energy", "method": {"name": "r²SCAN", "program": "dft", "known_error": "On compounds other than oxides and halides in our tests, it missed measured formation enthalpies by 0.06 eV per atom and volumes by 1.6% on average. Its competing phases and elements may have used one too. Put on one zero, their energies agreed within 0.13 meV per atom in nine of ten, but about one magnetic run in fifty ended in another state."}, "notes": ["A learned potential took the relaxation's first steps, and DFT finished it. No distortion of lower symmetry was looked for, except any that an order of spins or orbitals brings, so the crystal may be unstable against one.", "The hull is built from a list of measured and predicted phases of these elements, in the same method. Most of those were relaxed by a learned potential and then loosely by DFT, which in a few left the potential's cell as it was.", "The formation energy leaves out zero-point energy, which matters with so much hydrogen.", "A label such as B1 counts that element's sites, in the structure's order.", "The formation energy is relative to bcc Cs, α-rhombohedral B, H₂ molecules and Cl₂ molecules.", "Our list of phases has no other structure of this formula, so none was compared.", "The gap in r²SCAN is typically 20 to 30% too narrow, by our tests."], "structure": {"cell": {"a": 10.387, "c": 11.784}, "sites": [["Cs", "9d", 0.5, 0, 0.5], ["B", "18h", 0.0569, 0.9431, 0.3862], ["B", "18h", 0.0922, 0.9078, 0.5271], ["H", "18h", 0.0976, 0.9024, 0.306], ["H", "18h", 0.1575, 0.8425, 0.5473], ["Cl", "3a", 0, 0, 0]], "relaxed_in": "r²SCAN", "before_relaxation": {"source": "a calculated one from the Materials Project", "space_group": "R-3m", "cell": {"a": 10.517, "c": 11.996}, "sites": [["Cs", "9d", 0.5, 0, 0.5], ["B", "18h", 0.0563, 0.9437, 0.3878], ["B", "18h", 0.0912, 0.9088, 0.5266], ["H", "18h", 0.0967, 0.9033, 0.3086], ["H", "18h", 0.1561, 0.8439, 0.5464], ["Cl", "3a", 0, 0, 0]]}}, "values": {"formation_energy_eV_per_atom": -0.563, "energy_above_hull_meV_per_atom": 0, "cohesive_energy_eV_per_atom": 4.34, "band_gap_eV": 5.62, "gap_is_direct": false, "least_direct_gap_eV": 5.64, "density_g_per_cm3": 2.61, "volume_Å3_per_atom": 13.11, "magnetic_order": "none", "dimensions_of_bonding": 3, "is_polar": false, "nearest_neighbours_Å": {"B–H": 1.2, "Cs–H": 3.08, "H–Cl": 3.46}, "neighbours": {"Cs": "10 H (4 at 3.08, 4 at 3.13 and 2 at 3.37 Å) and 2 Cl at 3.58 Å (Cl–Cs–Cl 180°)", "B1": "1 H at 1.20 Å and 5 B (4 at 1.77 and 1 at 1.78 Å)", "B2": "1 H at 1.20 Å and 5 B (2 at 1.77 and 3 at 1.78 Å)", "H1": "1 B at 1.20 Å and 2 Cs at 3.08 Å", "H2": "1 B at 1.20 Å and 3 Cs (2 at 3.13 and 1 at 3.37 Å)", "Cl": "6 H at 3.46 Å and 6 Cs at 3.58 Å"}, "shortest_distances_of_other_pairs_Å": {"Cs–B": 3.7}, "lowest_mixture_of_other_formulas": [{"formula": "Cs2B12H12", "space_group": "Fm-3", "share_of_atoms": 0.929, "formation_energy_eV_per_atom": -0.427, "structure_is_from": "the Materials Project"}, {"formula": "CsCl", "space_group": "Pm-3m", "share_of_atoms": 0.071, "formation_energy_eV_per_atom": -2.248, "structure_is_from": "the Materials Project"}], "energy_above_that_mixture_meV_per_atom": -6}, "notes_on_the_results": {"notes": ["The relaxed crystal is itself among the listed phases, one from the Materials Project, and the Materials Project or the COD lists a sample in its space group.", "No moments survive from a start with parallel spins.", "The band gap is indirect, from the zone-boundary point k = (0.5, 0, 0.5) to Γ. The least direct gap lies at Γ. Here k is in the reciprocal axes of the conventional cell."]}, "run_times": {"relaxation_and_ground_state": ["r²SCAN single point, 2 runs (28 atoms): 14 s (32 k-points, spin-polarised) and 16 s (112 k-points) on 4 vCPUs (AMD EPYC).", "r²SCAN relaxation (28 atoms, 32 k-points, 5 steps): 9 s on 16 vCPUs (AMD EPYC).", "r²SCAN single point with band energies, 2 runs (28 atoms, 32 k-points): 7 s (bands at 27 k-points) and 10 s (bands at 43 k-points) on 16 vCPUs (AMD EPYC).", "Together these used 8.9 vCPU-minutes."]}}